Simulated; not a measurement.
{"material": "amorphous Si₀.₈Sn₀.₂O₁.₇₁N₀.₁₉ on GaN", "family": "amorphous insulators on GaN and silicon carbide", "design": {"channel": "GaN", "host": "Si", "guest": "Sn", "share": 0.2, "nitrogen": 0.1}, "what": "one periodic stack of amorphous Si₀.₈Sn₀.₂O₁.₇₁N₀.₁₉ and GaN(0001), with two interfaces", "formula": "Ga120Sn8H18N128O77Si32", "method": "Quenched from the melt with the learned potential PET-MAD, and partly relaxed in r²SCAN with the channel's inner planes held. The barriers use this stack's line-up, HSE06 edges for the channel, and dielectric-dependent PBE0 edges for the vibrating glass. The channel is two mirrored halves, whose backs are capped with hydrogen and face each other across a gap.", "check_against_measurements": {"summary": "Barriers for holes were compared with 18 photoemission values from three groups, mostly of simple oxides on GaN. A change of insulator within one group's values was 0.63 eV off, against 1.03 eV for predicting no change, but among the metal oxides alone it was hardly better than predicting no change. Barriers for electrons failed the same check (1.6 eV off, no better than no change), and oxynitrides, the interface's own dipole and the other properties are unchecked.", "properties": {"barrier for holes": {"bar": "missed, with an error in a change of 0.63 eV, where 0.5 was allowed and predicting no change gives 1.03", "least_change_taken_as_resolved": "0.65 eV"}}, "failed": {"barrier for electrons": "an error in a change of 1.63 eV, against a bar of 0.50 and 1.60 for predicting no change"}}, "known_limit": "Against 12 measured cases on GaN and SiC, ten of this method's conduction edges were within about 0.8 eV, as often high as low. MgO's was about 3 eV too low, and that of an oxide of Al and Ti 1.5 eV too high. So a change in the barrier for electrons between insulators was no better than predicting none.", "caveats": ["By our own rule, a cell is partly crystallised if its cations' strongest Bragg peak is over half a perfect crystal's. Glassy ones have 0.15 to 0.4 of it, and some lie between.", "The hybrid's gaps of these glasses can miss those of real films by about 2 eV either way. Silica's is 9.9 eV against a measured 8.9 (Afanas'ev and Stesmans, 2000), and MgO's barriers on GaN are 2.3 eV for holes and 0.1 for electrons, against a measured 1.2 and 2.8 (Supardan and colleagues, 2019)."], "against_photoemission": "This very pair wasn't compared. In the check's SiO₂ on GaN, the barrier for holes is within 0.1 eV of the median of 2 series of measurements (whose values span 1.2 eV). Nitrogen moves the valence edge, and this design may miss by another amount.", "quench_ps": 13.8, "partly_crystallised": false, "strongest_bragg_peak_of_the_cations": 0.218, "barriers_ev": {"electrons": 1.832, "holes": 1.624}, "r2scan_gap_at_one_k_point_ev": 0.929, "largest_force_left_ev_angstrom": 0.399, "structure_from_learned_potential": {"lattice_angstrom": [[9.567, 5.524, 0.0], [-9.567, 5.524, 0.0], [0.0, 0.0, 46.134]], "sites_fractional": [["Ga", 0.005, 0.503, 0.6065], ["Ga", 0.1635, 0.8304, 0.6064], ["Ga", 0.9993, 0.9988, 0.6098], ["Ga", 0.1709, 0.3379, 0.6069], ["Ga", 0.3331, 0.6769, 0.607], ["Ga", 0.3376, 0.1602, 0.6113], ["Ga", 0.4986, 0.5033, 0.6051], ["Ga", 0.6672, 0.8329, 0.6086], ["Ga", 0.5086, 0.006, 0.607], ["Ga", 0.6717, 0.3391, 0.6022], ["Ga", 0.8309, 0.664, 0.6081], ["Ga", 0.8437, 0.1728, 0.61], ["N", 0.1663, 0.6668, 0.5918], ["N", 0.3351, 0.998, 0.594], ["N", 0.1729, 0.1688, 0.597], ["N", 0.3334, 0.5049, 0.5935], ["N", 0.5047, 0.8381, 0.5938], ["N", 0.4994, 0.3335, 0.5954], ["N", 0.6656, 0.667, 0.5926], ["N", 0.8339, 0.002, 0.5956], ["N", 0.6782, 0.1749, 0.5936], ["N", 0.8388, 0.5026, 0.5928], ["N", 0.9962, 0.832, 0.5942], ["N", 0.0061, 0.3356, 0.593], ["Ga", 0.1667, 0.6666, 0.5508], ["Ga", 0.3334, 0.9996, 0.552], ["Ga", 0.1675, 0.1664, 0.553], ["Ga", 0.3325, 0.5008, 0.5513], ["Ga", 0.501, 0.8337, 0.5518], ["Ga", 0.4983, 0.3326, 0.5516], ["Ga", 0.6672, 0.6675, 0.5512], ["Ga", 0.8334, 0.0003, 0.5528], ["Ga", 0.6689, 0.1666, 0.5512], ["Ga", 0.8355, 0.5019, 0.5508], ["Ga", 0.9993, 0.8332, 0.5521], ["Ga", 0.0003, 0.3333, 0.5515], ["N", 0.0, 0.5, 0.538], ["N", 0.1667, 0.8333, 0.538], ["N", 0.0, 0.0, 0.538], ["N", 0.1667, 0.3333, 0.538], ["N", 0.3333, 0.6667, 0.538], ["N", 0.3333, 0.1667, 0.538], ["N", 0.5, 0.5, 0.538], ["N", 0.6667, 0.8333, 0.538], ["N", 0.5, 0.0, 0.538], ["N", 0.6667, 0.3333, 0.538], ["N", 0.8333, 0.6667, 0.538], ["N", 0.8333, 0.1667, 0.538], ["Ga", 0.0, 0.5, 0.4956], ["Ga", 0.1667, 0.8333, 0.4956], ["Ga", 0.0, 0.0, 0.4956], ["Ga", 0.1667, 0.3333, 0.4956], ["Ga", 0.3333, 0.6667, 0.4956], ["Ga", 0.3333, 0.1667, 0.4956], ["Ga", 0.5, 0.5, 0.4956], ["Ga", 0.6667, 0.8333, 0.4956], ["Ga", 0.5, 0.0, 0.4956], ["Ga", 0.6667, 0.3333, 0.4956], ["Ga", 0.8333, 0.6667, 0.4956], ["Ga", 0.8333, 0.1667, 0.4956], ["N", 0.1667, 0.6667, 0.4817], ["N", 0.3333, 1.0, 0.4817], ["N", 0.1667, 0.1667, 0.4817], ["N", 0.3333, 0.5, 0.4817], ["N", 0.5, 0.8333, 0.4817], ["N", 0.5, 0.3333, 0.4817], ["N", 0.6667, 0.6667, 0.4817], ["N", 0.8333, 1.0, 0.4817], ["N", 0.6667, 0.1667, 0.4817], ["N", 0.8333, 0.5, 0.4817], ["N", 0.0, 0.8333, 0.4817], ["N", 1.0, 0.3333, 0.4817], ["Ga", 0.1667, 0.6667, 0.4393], ["Ga", 0.3333, 1.0, 0.4393], ["Ga", 0.1667, 0.1667, 0.4393], ["Ga", 0.3333, 0.5, 0.4393], ["Ga", 0.5, 0.8333, 0.4393], ["Ga", 0.5, 0.3333, 0.4393], ["Ga", 0.6667, 0.6667, 0.4393], ["Ga", 0.8333, 1.0, 0.4393], ["Ga", 0.6667, 0.1667, 0.4393], ["Ga", 0.8333, 0.5, 0.4393], ["Ga", 0.0, 0.8333, 0.4393], ["Ga", 1.0, 0.3333, 0.4393], ["N", 0.0, 0.5, 0.4254], ["N", 0.1667, 0.8333, 0.4254], ["N", 0.0, 0.0, 0.4254], ["N", 0.1667, 0.3333, 0.4254], ["N", 0.3333, 0.6667, 0.4254], ["N", 0.3333, 0.1667, 0.4254], ["N", 0.5, 0.5, 0.4254], ["N", 0.6667, 0.8333, 0.4254], ["N", 0.5, 0.0, 0.4254], ["N", 0.6667, 0.3333, 0.4254], ["N", 0.8333, 0.6667, 0.4254], ["N", 0.8333, 0.1667, 0.4254], ["Ga", 0.0, 0.5, 0.383], ["Ga", 0.1667, 0.8333, 0.383], ["Ga", 0.0, 0.0, 0.383], ["Ga", 0.1667, 0.3333, 0.383], ["Ga", 0.3333, 0.6667, 0.383], ["Ga", 0.3333, 0.1667, 0.383], ["Ga", 0.5, 0.5, 0.383], ["Ga", 0.6667, 0.8333, 0.383], ["Ga", 0.5, 0.0, 0.383], ["Ga", 0.6667, 0.3333, 0.383], ["Ga", 0.8333, 0.6667, 0.383], ["Ga", 0.8333, 0.1667, 0.383], ["N", 0.1667, 0.6667, 0.3691], ["N", 0.3333, 1.0, 0.3691], ["N", 0.1667, 0.1667, 0.3691], ["N", 0.3333, 0.5, 0.3691], ["N", 0.5, 0.8333, 0.3691], ["N", 0.5, 0.3333, 0.3691], ["N", 0.6667, 0.6667, 0.3691], ["N", 0.8333, 1.0, 0.3691], ["N", 0.6667, 0.1667, 0.3691], ["N", 0.8333, 0.5, 0.3691], ["N", 0.0, 0.8333, 0.3691], ["N", 1.0, 0.3333, 0.3691], ["H", 0.3333, 1.0, 0.347], ["H", 0.1667, 0.1667, 0.347], ["H", 0.3333, 0.5, 0.347], ["H", 0.5, 0.8333, 0.347], ["H", 0.6667, 0.6667, 0.347], ["H", 0.6667, 0.1667, 0.347], ["H", 0.8333, 0.5, 0.347], ["H", 0.0, 0.8333, 0.347], ["H", 1.0, 0.3333, 0.347], ["Ga", 0.0005, 0.495, 0.0006], ["Ga", 0.1635, 0.8269, 0.9981], ["Ga", 0.9973, 0.9924, 0.0002], ["Ga", 0.1717, 0.329, 0.002], ["Ga", 0.3309, 0.6679, 0.9979], ["Ga", 0.332, 0.1637, 0.0032], ["Ga", 0.4994, 0.4958, 0.0004], ["Ga", 0.6641, 0.8301, 0.0007], ["Ga", 0.5021, 0.9973, 0.9998], ["Ga", 0.6624, 0.3279, 0.9985], ["Ga", 0.8226, 0.6572, 0.999], ["Ga", 0.8343, 0.1617, 0.004], ["N", 0.1645, 0.6633, 0.0136], ["N", 0.3329, 0.9956, 0.0132], ["N", 0.1625, 0.1612, 0.0155], ["N", 0.3348, 0.501, 0.0123], ["N", 0.4972, 0.8286, 0.0139], ["N", 0.4993, 0.3324, 0.0143], ["N", 0.6608, 0.6615, 0.0146], ["N", 0.8329, 0.9964, 0.0143], ["N", 0.6693, 0.1656, 0.0138], ["N", 0.8313, 0.4926, 0.0126], ["N", 0.9943, 0.8223, 0.0131], ["N", 0.0026, 0.3277, 0.0142], ["Ga", 0.167, 0.667, 0.0559], ["Ga", 0.3331, 0.9984, 0.056], ["Ga", 0.1655, 0.1657, 0.0572], ["Ga", 0.3345, 0.5016, 0.056], ["Ga", 0.4995, 0.8324, 0.056], ["Ga", 0.5006, 0.334, 0.0567], ["Ga", 0.6663, 0.6661, 0.0565], ["Ga", 0.8335, 0.9989, 0.0569], ["Ga", 0.6662, 0.1668, 0.0565], ["Ga", 0.833, 0.4991, 0.0556], ["Ga", 0.9994, 0.8311, 0.0557], ["Ga", 0.0007, 0.3332, 0.0571], ["N", 0.0, 0.5, 0.0702], ["N", 0.1667, 0.8333, 0.0702], ["N", 0.0, 0.0, 0.0702], ["N", 0.1667, 0.3333, 0.0702], ["N", 0.3333, 0.6667, 0.0702], ["N", 0.3333, 0.1667, 0.0702], ["N", 0.5, 0.5, 0.0702], ["N", 0.6667, 0.8333, 0.0702], ["N", 0.5, 0.0, 0.0702], ["N", 0.6667, 0.3333, 0.0702], ["N", 0.8333, 0.6667, 0.0702], ["N", 0.8333, 0.1667, 0.0702], ["Ga", 0.0, 0.5, 0.1126], ["Ga", 0.1667, 0.8333, 0.1126], ["Ga", 0.0, 0.0, 0.1126], ["Ga", 0.1667, 0.3333, 0.1126], ["Ga", 0.3333, 0.6667, 0.1126], ["Ga", 0.3333, 0.1667, 0.1126], ["Ga", 0.5, 0.5, 0.1126], ["Ga", 0.6667, 0.8333, 0.1126], ["Ga", 0.5, 0.0, 0.1126], ["Ga", 0.6667, 0.3333, 0.1126], ["Ga", 0.8333, 0.6667, 0.1126], ["Ga", 0.8333, 0.1667, 0.1126], ["N", 0.1667, 0.6667, 0.1265], ["N", 0.3333, 1.0, 0.1265], ["N", 0.1667, 0.1667, 0.1265], ["N", 0.3333, 0.5, 0.1265], ["N", 0.5, 0.8333, 0.1265], ["N", 0.5, 0.3333, 0.1265], ["N", 0.6667, 0.6667, 0.1265], ["N", 0.8333, 1.0, 0.1265], ["N", 0.6667, 0.1667, 0.1265], ["N", 0.8333, 0.5, 0.1265], ["N", 0.0, 0.8333, 0.1265], ["N", 1.0, 0.3333, 0.1265], ["Ga", 0.1667, 0.6667, 0.1689], ["Ga", 0.3333, 1.0, 0.1689], ["Ga", 0.1667, 0.1667, 0.1689], ["Ga", 0.3333, 0.5, 0.1689], ["Ga", 0.5, 0.8333, 0.1689], ["Ga", 0.5, 0.3333, 0.1689], ["Ga", 0.6667, 0.6667, 0.1689], ["Ga", 0.8333, 1.0, 0.1689], ["Ga", 0.6667, 0.1667, 0.1689], ["Ga", 0.8333, 0.5, 0.1689], ["Ga", 0.0, 0.8333, 0.1689], ["Ga", 1.0, 0.3333, 0.1689], ["N", 0.0, 0.5, 0.1828], ["N", 0.1667, 0.8333, 0.1828], ["N", 0.0, 0.0, 0.1828], ["N", 0.1667, 0.3333, 0.1828], ["N", 0.3333, 0.6667, 0.1828], ["N", 0.3333, 0.1667, 0.1828], ["N", 0.5, 0.5, 0.1828], ["N", 0.6667, 0.8333, 0.1828], ["N", 0.5, 0.0, 0.1828], ["N", 0.6667, 0.3333, 0.1828], ["N", 0.8333, 0.6667, 0.1828], ["N", 0.8333, 0.1667, 0.1828], ["Ga", 0.0, 0.5, 0.2252], ["Ga", 0.1667, 0.8333, 0.2252], ["Ga", 0.0, 0.0, 0.2252], ["Ga", 0.1667, 0.3333, 0.2252], ["Ga", 0.3333, 0.6667, 0.2252], ["Ga", 0.3333, 0.1667, 0.2252], ["Ga", 0.5, 0.5, 0.2252], ["Ga", 0.6667, 0.8333, 0.2252], ["Ga", 0.5, 0.0, 0.2252], ["Ga", 0.6667, 0.3333, 0.2252], ["Ga", 0.8333, 0.6667, 0.2252], ["Ga", 0.8333, 0.1667, 0.2252], ["N", 0.1667, 0.6667, 0.2391], ["N", 0.3333, 1.0, 0.2391], ["N", 0.1667, 0.1667, 0.2391], ["N", 0.3333, 0.5, 0.2391], ["N", 0.5, 0.8333, 0.2391], ["N", 0.5, 0.3333, 0.2391], ["N", 0.6667, 0.6667, 0.2391], ["N", 0.8333, 1.0, 0.2391], ["N", 0.6667, 0.1667, 0.2391], ["N", 0.8333, 0.5, 0.2391], ["N", 0.0, 0.8333, 0.2391], ["N", 1.0, 0.3333, 0.2391], ["H", 0.3333, 1.0, 0.2612], ["H", 0.1667, 0.1667, 0.2612], ["H", 0.3333, 0.5, 0.2612], ["H", 0.5, 0.8333, 0.2612], ["H", 0.6667, 0.6667, 0.2612], ["H", 0.6667, 0.1667, 0.2612], ["H", 0.8333, 0.5, 0.2612], ["H", 0.0, 0.8333, 0.2612], ["H", 1.0, 0.3333, 0.2612], ["Si", 0.7579, 0.4678, 0.8832], ["Si", 0.6069, 0.221, 0.8373], ["O", 0.6358, 0.8929, 0.8595], ["O", 0.888, 0.5048, 0.7089], ["O", 0.6359, 0.6618, 0.9192], ["O", 0.3537, 0.0819, 0.7319], ["O", 0.4062, 0.7453, 0.8275], ["O", 0.268, 0.2615, 0.7343], ["O", 0.019, 0.4614, 0.9622], ["O", 0.6253, 0.9092, 0.917], ["Si", 0.8986, 0.5812, 0.7934], ["Si", 0.0505, 0.3523, 0.9468], ["O", 0.3044, 0.3844, 0.8965], ["O", 0.3022, 0.387, 0.8413], ["O", 0.0951, 0.5398, 0.7443], ["O", 0.4647, 0.5377, 0.7434], ["N", 0.8791, 0.0662, 0.8304], ["O", 0.5793, 0.1316, 0.9132], ["N", 0.7485, 0.5909, 0.6441], ["Si", 0.7653, 0.6858, 0.8415], ["O", 0.0863, 0.2148, 0.7814], ["Si", 0.4554, 0.072, 0.6661], ["O", 0.9953, 0.9729, 0.9613], ["O", 0.6679, 0.1189, 0.8391], ["O", 0.2395, 0.7575, 0.7843], ["O", 0.4671, 0.5286, 0.6472], ["Si", 0.0187, 0.3582, 0.6606], ["O", 0.7961, 0.0165, 0.748], ["O", 0.4014, 0.3503, 0.7828], ["Sn", 0.2446, 0.3586, 0.8008], ["Si", 0.2528, 0.7509, 0.937], ["O", 0.1557, 0.6641, 0.6936], ["O", 0.6568, 0.6174, 0.6925], ["O", 0.8334, 0.7987, 0.7398], ["O", 0.6996, 0.8276, 0.9631], ["O", 0.314, 0.6785, 0.9584], ["Si", 0.7152, 0.2791, 0.7774], ["O", 0.4062, 0.2334, 0.919], ["N", 0.3206, 0.681, 0.6478], ["O", 0.6738, 0.3491, 0.8585], ["Si", 0.0658, 0.5081, 0.8927], ["O", 0.8245, 0.1392, 0.8836], ["O", 0.7415, 0.5821, 0.9635], ["O", 0.9882, 0.4729, 0.6457], ["O", 0.6604, 0.7905, 0.6472], ["Sn", 0.9489, 0.1112, 0.9098], ["N", 0.1633, 0.5091, 0.8635], ["O", 0.9173, 0.9193, 0.7907], ["Si", 0.9543, 0.8504, 0.7643], ["O", 0.2399, 0.5328, 0.7905], ["O", 0.7935, 0.4475, 0.7732], ["O", 0.806, 0.6162, 0.8153], ["Si", 0.5198, 0.1999, 0.7258], ["O", 0.3799, 0.1456, 0.6489], ["O", 0.8596, 0.9573, 0.6961], ["O", 0.6214, 0.1893, 0.7493], ["O", 0.375, 0.8724, 0.9168], ["Sn", 0.8827, 0.0873, 0.7866], ["Si", 0.9926, 0.9523, 0.6818], ["Si", 0.7029, 0.8262, 0.9289], ["O", 0.9259, 0.1891, 0.9488], ["O", 0.467, 0.4416, 0.9527], ["Si", 0.7549, 0.0545, 0.8543], ["O", 0.0059, 0.9867, 0.6482], ["O", 0.145, 0.6446, 0.9127], ["O", 0.5593, 0.053, 0.6444], ["Si", 0.2115, 0.0963, 0.7285], ["O", 0.1262, 0.758, 0.8478], ["O", 0.0356, 0.3879, 0.6951], ["Sn", 0.2808, 0.1963, 0.8799], ["O", 0.7542, 0.6004, 0.8706], ["O", 0.1395, 0.7816, 0.6441], ["O", 0.534, 0.3515, 0.7314], ["O", 0.1873, 0.9664, 0.8892], ["O", 0.5425, 0.9928, 0.9623], ["O", 0.2893, 0.167, 0.9645], ["Si", 0.3012, 0.4805, 0.8699], ["Si", 0.3123, 0.2938, 0.9414], ["O", 0.5487, 0.1748, 0.6928], ["Si", 0.5667, 0.2582, 0.9282], ["Si", 0.7713, 0.8941, 0.7259], ["Si", 0.4599, 0.6566, 0.7243], ["O", 0.1268, 0.0007, 0.8338], ["N", 0.6647, 0.4252, 0.9146], ["Si", 0.232, 0.6307, 0.7643], ["O", 0.1886, 0.3969, 0.6504], ["N", 0.1759, 0.8289, 0.9563], ["Si", 0.4195, 0.3771, 0.7481], ["O", 0.9831, 0.8046, 0.6892], ["O", 0.1976, 0.3508, 0.9577], ["Sn", 0.3088, 0.9691, 0.7854], ["O", 0.9763, 0.7202, 0.7723], ["O", 0.0573, 0.3755, 0.9116], ["N", 0.3522, 0.0039, 0.8392], ["O", 0.5915, 0.2659, 0.9622], ["Si", 0.0442, 0.5256, 0.7109], ["O", 0.1628, 0.1602, 0.9209], ["O", 0.3733, 0.5727, 0.6952], ["O", 0.1386, 0.0666, 0.6975], ["Si", 0.5335, 0.9767, 0.9281], ["Si", 0.6367, 0.6434, 0.6588], ["Sn", 0.8354, 0.6134, 0.6849], ["Si", 0.2409, 0.7619, 0.6662], ["Si", 0.1803, 0.9153, 0.856], ["O", 0.6046, 0.798, 0.7189], ["Si", 0.5266, 0.7412, 0.8472], ["O", 0.9171, 0.2067, 0.6473], ["O", 0.9124, 0.4837, 0.8847], ["O", 0.624, 0.6861, 0.8312], ["Sn", 0.1931, 0.6393, 0.8285], ["O", 0.4447, 0.6277, 0.8725], ["O", 0.8851, 0.8397, 0.8514], ["Si", 0.3346, 0.5487, 0.6616], ["O", 0.5967, 0.2463, 0.8032], ["O", 0.0072, 0.5447, 0.8086], ["N", 0.4292, 0.1199, 0.85], ["O", 0.3637, 0.7023, 0.7427], ["Si", 0.9803, 0.0026, 0.8439], ["O", 0.0563, 0.1113, 0.8718], ["O", 0.1108, 0.9741, 0.7517], ["O", 0.3492, 0.9164, 0.6789], ["Si", 0.634, 0.5351, 0.9371], ["O", 0.8551, 0.9077, 0.9127], ["O", 0.8214, 0.2284, 0.7855], ["Sn", 0.1478, 0.9794, 0.9396]]}, "structure_after_r2scan": {"lattice_angstrom": [[9.567, 5.524, 0.0], [-9.567, 5.524, 0.0], [0.0, 0.0, 46.134]], "sites_fractional": [["Ga", 0.0048, 0.5042, 0.6071], ["Ga", 0.1639, 0.8314, 0.6074], ["Ga", 0.9994, 0.9994, 0.6117], ["Ga", 0.1713, 0.3395, 0.6078], ["Ga", 0.3334, 0.6786, 0.6082], ["Ga", 0.3364, 0.1609, 0.6119], ["Ga", 0.499, 0.5046, 0.6061], ["Ga", 0.6678, 0.8347, 0.609], ["Ga", 0.5089, 0.0083, 0.6077], ["Ga", 0.6718, 0.3387, 0.6031], ["Ga", 0.8303, 0.6648, 0.6086], ["Ga", 0.8455, 0.1744, 0.6106], ["N", 0.1668, 0.6681, 0.5924], ["N", 0.3351, 0.9994, 0.5944], ["N", 0.1717, 0.1695, 0.5977], ["N", 0.3341, 0.5066, 0.5943], ["N", 0.5048, 0.8398, 0.5944], ["N", 0.4996, 0.3345, 0.596], ["N", 0.6652, 0.6678, 0.593], ["N", 0.8356, 0.0035, 0.5961], ["N", 0.6794, 0.1754, 0.5939], ["N", 0.8382, 0.5035, 0.5933], ["N", 0.997, 0.8341, 0.595], ["N", 0.0071, 0.3374, 0.5934], ["Ga", 0.1669, 0.6669, 0.5512], ["Ga", 0.3333, 0.9995, 0.5523], ["Ga", 0.167, 0.1664, 0.5534], ["Ga", 0.3325, 0.5011, 0.5517], ["Ga", 0.5009, 0.834, 0.5522], ["Ga", 0.4983, 0.3328, 0.5519], ["Ga", 0.6671, 0.6676, 0.5515], ["Ga", 0.8338, 0.0005, 0.5532], ["Ga", 0.6691, 0.1667, 0.5515], ["Ga", 0.8354, 0.5019, 0.5511], ["Ga", 0.9994, 0.8337, 0.5526], ["Ga", 0.0005, 0.3335, 0.5517], ["N", 0.0, 0.5, 0.538], ["N", 0.1667, 0.8333, 0.538], ["N", 0.0, 0.0, 0.538], ["N", 0.1667, 0.3333, 0.538], ["N", 0.3333, 0.6667, 0.538], ["N", 0.3333, 0.1667, 0.538], ["N", 0.5, 0.5, 0.538], ["N", 0.6667, 0.8333, 0.538], ["N", 0.5, 0.0, 0.538], ["N", 0.6667, 0.3333, 0.538], ["N", 0.8333, 0.6667, 0.538], ["N", 0.8333, 0.1667, 0.538], ["Ga", 0.0, 0.5, 0.4956], ["Ga", 0.1667, 0.8333, 0.4956], ["Ga", 0.0, 0.0, 0.4956], ["Ga", 0.1667, 0.3333, 0.4956], ["Ga", 0.3333, 0.6667, 0.4956], ["Ga", 0.3333, 0.1667, 0.4956], ["Ga", 0.5, 0.5, 0.4956], ["Ga", 0.6667, 0.8333, 0.4956], ["Ga", 0.5, 0.0, 0.4956], ["Ga", 0.6667, 0.3333, 0.4956], ["Ga", 0.8333, 0.6667, 0.4956], ["Ga", 0.8333, 0.1667, 0.4956], ["N", 0.1667, 0.6667, 0.4817], ["N", 0.3333, 1.0, 0.4817], ["N", 0.1667, 0.1667, 0.4817], ["N", 0.3333, 0.5, 0.4817], ["N", 0.5, 0.8333, 0.4817], ["N", 0.5, 0.3333, 0.4817], ["N", 0.6667, 0.6667, 0.4817], ["N", 0.8333, 1.0, 0.4817], ["N", 0.6667, 0.1667, 0.4817], ["N", 0.8333, 0.5, 0.4817], ["N", 0.0, 0.8333, 0.4817], ["N", 1.0, 0.3333, 0.4817], ["Ga", 0.1667, 0.6667, 0.4393], ["Ga", 0.3333, 1.0, 0.4393], ["Ga", 0.1667, 0.1667, 0.4393], ["Ga", 0.3333, 0.5, 0.4393], ["Ga", 0.5, 0.8333, 0.4393], ["Ga", 0.5, 0.3333, 0.4393], ["Ga", 0.6667, 0.6667, 0.4393], ["Ga", 0.8333, 1.0, 0.4393], ["Ga", 0.6667, 0.1667, 0.4393], ["Ga", 0.8333, 0.5, 0.4393], ["Ga", 0.0, 0.8333, 0.4393], ["Ga", 1.0, 0.3333, 0.4393], ["N", 0.0, 0.5, 0.4254], ["N", 0.1667, 0.8333, 0.4254], ["N", 0.0, 0.0, 0.4254], ["N", 0.1667, 0.3333, 0.4254], ["N", 0.3333, 0.6667, 0.4254], ["N", 0.3333, 0.1667, 0.4254], ["N", 0.5, 0.5, 0.4254], ["N", 0.6667, 0.8333, 0.4254], ["N", 0.5, 0.0, 0.4254], ["N", 0.6667, 0.3333, 0.4254], ["N", 0.8333, 0.6667, 0.4254], ["N", 0.8333, 0.1667, 0.4254], ["Ga", 0.0, 0.5, 0.383], ["Ga", 0.1667, 0.8333, 0.383], ["Ga", 0.0, 0.0, 0.383], ["Ga", 0.1667, 0.3333, 0.383], ["Ga", 0.3333, 0.6667, 0.383], ["Ga", 0.3333, 0.1667, 0.383], ["Ga", 0.5, 0.5, 0.383], ["Ga", 0.6667, 0.8333, 0.383], ["Ga", 0.5, 0.0, 0.383], ["Ga", 0.6667, 0.3333, 0.383], ["Ga", 0.8333, 0.6667, 0.383], ["Ga", 0.8333, 0.1667, 0.383], ["N", 0.1667, 0.6667, 0.3691], ["N", 0.3333, 1.0, 0.3691], ["N", 0.1667, 0.1667, 0.3691], ["N", 0.3333, 0.5, 0.3691], ["N", 0.5, 0.8333, 0.3691], ["N", 0.5, 0.3333, 0.3691], ["N", 0.6667, 0.6667, 0.3691], ["N", 0.8333, 1.0, 0.3691], ["N", 0.6667, 0.1667, 0.3691], ["N", 0.8333, 0.5, 0.3691], ["N", 0.0, 0.8333, 0.3691], ["N", 1.0, 0.3333, 0.3691], ["H", 0.3333, 1.0, 0.347], ["H", 0.1667, 0.1667, 0.347], ["H", 0.3333, 0.5, 0.347], ["H", 0.5, 0.8333, 0.347], ["H", 0.6667, 0.6667, 0.347], ["H", 0.6667, 0.1667, 0.347], ["H", 0.8333, 0.5, 0.347], ["H", 0.0, 0.8333, 0.347], ["H", 1.0, 0.3333, 0.347], ["Ga", 0.9986, 0.4959, 0.0016], ["Ga", 0.1614, 0.8278, 0.9978], ["Ga", 0.9947, 0.9928, 0.0005], ["Ga", 0.1707, 0.331, 0.0018], ["Ga", 0.3302, 0.6688, 0.9981], ["Ga", 0.3299, 0.1671, 0.0001], ["Ga", 0.5072, 0.5012, 0.9993], ["Ga", 0.6644, 0.8338, 0.0019], ["Ga", 0.4995, 0.9989, 0.9999], ["Ga", 0.6568, 0.3258, 0.9978], ["Ga", 0.8187, 0.6574, 0.0], ["Ga", 0.837, 0.1632, 0.9993], ["N", 0.1637, 0.6652, 0.0139], ["N", 0.3301, 0.9992, 0.0126], ["N", 0.1619, 0.1625, 0.0151], ["N", 0.3375, 0.5025, 0.0118], ["N", 0.4955, 0.8306, 0.0142], ["N", 0.496, 0.3327, 0.0139], ["N", 0.6618, 0.6669, 0.0159], ["N", 0.8328, 0.9995, 0.0147], ["N", 0.6701, 0.1663, 0.0127], ["N", 0.8274, 0.4924, 0.0125], ["N", 0.9928, 0.8217, 0.0135], ["N", 0.003, 0.3302, 0.0148], ["Ga", 0.1668, 0.6674, 0.0559], ["Ga", 0.3326, 0.9996, 0.0554], ["Ga", 0.1658, 0.1659, 0.0567], ["Ga", 0.3348, 0.5015, 0.0554], ["Ga", 0.4991, 0.8327, 0.0561], ["Ga", 0.4995, 0.3335, 0.0561], ["Ga", 0.666, 0.6667, 0.0571], ["Ga", 0.8337, 0.0005, 0.0564], ["Ga", 0.6676, 0.1668, 0.0554], ["Ga", 0.8321, 0.4988, 0.0555], ["Ga", 0.9993, 0.8312, 0.0557], ["Ga", 0.0001, 0.3324, 0.0566], ["N", 0.0, 0.5, 0.0702], ["N", 0.1667, 0.8333, 0.0702], ["N", 0.0, 0.0, 0.0702], ["N", 0.1667, 0.3333, 0.0702], ["N", 0.3333, 0.6667, 0.0702], ["N", 0.3333, 0.1667, 0.0702], ["N", 0.5, 0.5, 0.0702], ["N", 0.6667, 0.8333, 0.0702], ["N", 0.5, 0.0, 0.0702], ["N", 0.6667, 0.3333, 0.0702], ["N", 0.8333, 0.6667, 0.0702], ["N", 0.8333, 0.1667, 0.0702], ["Ga", 0.0, 0.5, 0.1126], ["Ga", 0.1667, 0.8333, 0.1126], ["Ga", 0.0, 0.0, 0.1126], ["Ga", 0.1667, 0.3333, 0.1126], ["Ga", 0.3333, 0.6667, 0.1126], ["Ga", 0.3333, 0.1667, 0.1126], ["Ga", 0.5, 0.5, 0.1126], ["Ga", 0.6667, 0.8333, 0.1126], ["Ga", 0.5, 0.0, 0.1126], ["Ga", 0.6667, 0.3333, 0.1126], ["Ga", 0.8333, 0.6667, 0.1126], ["Ga", 0.8333, 0.1667, 0.1126], ["N", 0.1667, 0.6667, 0.1265], ["N", 0.3333, 1.0, 0.1265], ["N", 0.1667, 0.1667, 0.1265], ["N", 0.3333, 0.5, 0.1265], ["N", 0.5, 0.8333, 0.1265], ["N", 0.5, 0.3333, 0.1265], ["N", 0.6667, 0.6667, 0.1265], ["N", 0.8333, 1.0, 0.1265], ["N", 0.6667, 0.1667, 0.1265], ["N", 0.8333, 0.5, 0.1265], ["N", 0.0, 0.8333, 0.1265], ["N", 1.0, 0.3333, 0.1265], ["Ga", 0.1667, 0.6667, 0.1689], ["Ga", 0.3333, 1.0, 0.1689], ["Ga", 0.1667, 0.1667, 0.1689], ["Ga", 0.3333, 0.5, 0.1689], ["Ga", 0.5, 0.8333, 0.1689], ["Ga", 0.5, 0.3333, 0.1689], ["Ga", 0.6667, 0.6667, 0.1689], ["Ga", 0.8333, 1.0, 0.1689], ["Ga", 0.6667, 0.1667, 0.1689], ["Ga", 0.8333, 0.5, 0.1689], ["Ga", 0.0, 0.8333, 0.1689], ["Ga", 1.0, 0.3333, 0.1689], ["N", 0.0, 0.5, 0.1828], ["N", 0.1667, 0.8333, 0.1828], ["N", 0.0, 0.0, 0.1828], ["N", 0.1667, 0.3333, 0.1828], ["N", 0.3333, 0.6667, 0.1828], ["N", 0.3333, 0.1667, 0.1828], ["N", 0.5, 0.5, 0.1828], ["N", 0.6667, 0.8333, 0.1828], ["N", 0.5, 0.0, 0.1828], ["N", 0.6667, 0.3333, 0.1828], ["N", 0.8333, 0.6667, 0.1828], ["N", 0.8333, 0.1667, 0.1828], ["Ga", 0.0, 0.5, 0.2252], ["Ga", 0.1667, 0.8333, 0.2252], ["Ga", 0.0, 0.0, 0.2252], ["Ga", 0.1667, 0.3333, 0.2252], ["Ga", 0.3333, 0.6667, 0.2252], ["Ga", 0.3333, 0.1667, 0.2252], ["Ga", 0.5, 0.5, 0.2252], ["Ga", 0.6667, 0.8333, 0.2252], ["Ga", 0.5, 0.0, 0.2252], ["Ga", 0.6667, 0.3333, 0.2252], ["Ga", 0.8333, 0.6667, 0.2252], ["Ga", 0.8333, 0.1667, 0.2252], ["N", 0.1667, 0.6667, 0.2391], ["N", 0.3333, 1.0, 0.2391], ["N", 0.1667, 0.1667, 0.2391], ["N", 0.3333, 0.5, 0.2391], ["N", 0.5, 0.8333, 0.2391], ["N", 0.5, 0.3333, 0.2391], ["N", 0.6667, 0.6667, 0.2391], ["N", 0.8333, 1.0, 0.2391], ["N", 0.6667, 0.1667, 0.2391], ["N", 0.8333, 0.5, 0.2391], ["N", 0.0, 0.8333, 0.2391], ["N", 1.0, 0.3333, 0.2391], ["H", 0.3333, 1.0, 0.2612], ["H", 0.1667, 0.1667, 0.2612], ["H", 0.3333, 0.5, 0.2612], ["H", 0.5, 0.8333, 0.2612], ["H", 0.6667, 0.6667, 0.2612], ["H", 0.6667, 0.1667, 0.2612], ["H", 0.8333, 0.5, 0.2612], ["H", 0.0, 0.8333, 0.2612], ["H", 1.0, 0.3333, 0.2612], ["Si", 0.7366, 0.4528, 0.8847], ["Si", 0.5852, 0.2093, 0.8377], ["O", 0.6054, 0.8838, 0.8614], ["O", 0.8885, 0.5125, 0.7094], ["O", 0.6371, 0.6655, 0.9206], ["O", 0.345, 0.0883, 0.7316], ["O", 0.3746, 0.7199, 0.8314], ["O", 0.2575, 0.2644, 0.7401], ["O", 0.0041, 0.461, 0.9629], ["O", 0.6107, 0.9043, 0.918], ["Si", 0.879, 0.5804, 0.7955], ["Si", 0.0198, 0.3352, 0.9506], ["O", 0.2869, 0.3852, 0.9039], ["O", 0.3098, 0.4027, 0.8462], ["O", 0.0872, 0.5394, 0.7455], ["O", 0.4592, 0.5407, 0.7461], ["N", 0.8449, 0.0444, 0.8302], ["O", 0.5594, 0.1228, 0.914], ["N", 0.7529, 0.5993, 0.6455], ["Si", 0.7384, 0.6716, 0.8435], ["O", 0.0821, 0.2051, 0.7931], ["Si", 0.4494, 0.0778, 0.6671], ["O", 0.9825, 0.9569, 0.9623], ["O", 0.6472, 0.1079, 0.8372], ["O", 0.2196, 0.7398, 0.7892], ["O", 0.4695, 0.5348, 0.649], ["Si", 0.0212, 0.3639, 0.6615], ["O", 0.7993, 0.0283, 0.751], ["O", 0.4059, 0.3613, 0.7866], ["Sn", 0.2495, 0.363, 0.806], ["Si", 0.2383, 0.7407, 0.9373], ["O", 0.1581, 0.6693, 0.695], ["O", 0.6622, 0.6303, 0.6938], ["O", 0.8292, 0.8093, 0.7464], ["O", 0.6884, 0.8286, 0.964], ["O", 0.3038, 0.6743, 0.9591], ["Si", 0.7049, 0.2878, 0.7778], ["O", 0.3861, 0.2236, 0.9171], ["N", 0.323, 0.6865, 0.6492], ["O", 0.6493, 0.3315, 0.8607], ["Si", 0.0385, 0.4837, 0.8956], ["O", 0.8005, 0.1321, 0.8826], ["O", 0.6944, 0.5596, 0.9684], ["O", 0.9921, 0.4791, 0.6464], ["O", 0.6609, 0.7962, 0.6478], ["Sn", 0.9474, 0.1124, 0.9016], ["N", 0.1362, 0.4803, 0.8671], ["O", 0.9281, 0.9321, 0.7972], ["Si", 0.9568, 0.8607, 0.7695], ["O", 0.214, 0.5149, 0.7928], ["O", 0.7799, 0.4552, 0.773], ["O", 0.7747, 0.6075, 0.8156], ["Si", 0.51, 0.2039, 0.7266], ["O", 0.3666, 0.1447, 0.6502], ["O", 0.8514, 0.9554, 0.6993], ["O", 0.6133, 0.1936, 0.7499], ["O", 0.3567, 0.857, 0.9155], ["Sn", 0.8746, 0.106, 0.7895], ["Si", 0.9885, 0.9603, 0.6845], ["Si", 0.6961, 0.8302, 0.9299], ["O", 0.8928, 0.1831, 0.9597], ["O", 0.4447, 0.4366, 0.9505], ["Si", 0.7274, 0.0405, 0.8539], ["O", 0.9986, 0.989, 0.6505], ["O", 0.1257, 0.6191, 0.9154], ["O", 0.5552, 0.0644, 0.6449], ["Si", 0.2037, 0.1014, 0.7317], ["O", 0.1085, 0.7281, 0.8559], ["O", 0.034, 0.3917, 0.6961], ["Sn", 0.2732, 0.1793, 0.8759], ["O", 0.7417, 0.589, 0.8718], ["O", 0.1399, 0.7861, 0.6453], ["O", 0.5242, 0.3546, 0.7335], ["O", 0.1719, 0.9562, 0.8907], ["O", 0.5098, 0.9784, 0.9618], ["O", 0.2697, 0.1685, 0.962], ["Si", 0.2862, 0.4749, 0.8759], ["Si", 0.29, 0.2973, 0.9366], ["O", 0.5424, 0.1834, 0.6935], ["Si", 0.5431, 0.2478, 0.9287], ["Si", 0.7687, 0.8998, 0.7299], ["Si", 0.4544, 0.6604, 0.7276], ["O", 0.1041, 0.9567, 0.8341], ["N", 0.6478, 0.4176, 0.9165], ["Si", 0.2187, 0.6227, 0.7673], ["O", 0.1916, 0.4033, 0.6522], ["N", 0.166, 0.8259, 0.9559], ["Si", 0.4139, 0.3807, 0.7515], ["O", 0.9874, 0.8163, 0.6928], ["O", 0.1723, 0.34, 0.9581], ["Sn", 0.3261, 0.9559, 0.7908], ["O", 0.9709, 0.7261, 0.7773], ["O", 0.0124, 0.3385, 0.9147], ["N", 0.3311, 0.9793, 0.8411], ["O", 0.5644, 0.2529, 0.963], ["Si", 0.0432, 0.53, 0.7117], ["O", 0.1362, 0.1497, 0.9188], ["O", 0.3738, 0.5815, 0.6973], ["O", 0.1282, 0.0801, 0.7009], ["Si", 0.5128, 0.9663, 0.9278], ["Si", 0.6399, 0.6509, 0.6598], ["Sn", 0.8418, 0.6266, 0.6858], ["Si", 0.2424, 0.767, 0.6673], ["Si", 0.1615, 0.8887, 0.8587], ["O", 0.6006, 0.8033, 0.7242], ["Si", 0.4979, 0.7271, 0.8519], ["O", 0.9189, 0.2124, 0.6481], ["O", 0.8884, 0.4642, 0.8875], ["O", 0.5905, 0.665, 0.8369], ["Sn", 0.1618, 0.6122, 0.8321], ["O", 0.4198, 0.629, 0.8798], ["O", 0.8564, 0.8274, 0.8517], ["Si", 0.3378, 0.5552, 0.6634], ["O", 0.5883, 0.2511, 0.8041], ["O", 0.9761, 0.5345, 0.8128], ["N", 0.414, 0.0969, 0.8523], ["O", 0.3553, 0.6993, 0.7469], ["Si", 0.9583, 0.9772, 0.8367], ["O", 0.0422, 0.097, 0.8649], ["O", 0.1049, 0.9808, 0.7548], ["O", 0.3496, 0.9214, 0.6804], ["Si", 0.6121, 0.5274, 0.9376], ["O", 0.8476, 0.9167, 0.9135], ["O", 0.82, 0.2482, 0.7859], ["Sn", 0.1361, 0.9773, 0.939]]}, "definitions": "The barrier for holes is the channel's valence edge less the insulator's, and that for electrons is the insulator's conduction edge less the channel's. By our own rule, the glass's valence edge passes over one filled level for every 20 anions, which in oxides usually puts it 0.2 to 0.7 eV under the highest, and with nitrogen can put it further. Its conduction edge passes over up to as many empty levels that are spread over fewer than ten atoms.", "run_times": ["r²SCAN and HSE06 on the channel's crystal (4 atoms): 11 s on 16 vCPUs (Intel Xeon).", "melt, quench and vibrations of the glass with PET-MAD, 6 runs (116 atoms): 1,977 to 2,697 s each on 4 vCPUs (AMD EPYC).", "r²SCAN relaxation of the glass in the DFT code, 6 runs (116 atoms): 397 to 1,104 s each on 16 vCPUs (Intel Xeon).", "levels of the glass in the DFT code, once with HSE06 and twice with dielectric-dependent PBE0, 6 runs (116 atoms): 349 to 470 s each on 16 vCPUs (Intel Xeon).", "melt and quench of the insulator on the channel with PET-MAD, 10 runs (293 atoms): 1,261 to 1,704 s each on 16 vCPUs (AMD EPYC).", "r²SCAN relaxation of the stack in the DFT code, 10 runs (383 atoms): 493 to 1,482 s each on 16 vCPUs (Intel Xeon)."]}